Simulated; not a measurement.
{"formula": "InVO4", "space_group": "C2/m", "property": "elastic stiffness", "method": {"name": "r²SCAN, from the stresses under small strains with the atoms relaxed, at 0 K", "program": "dft", "known_error": "In our tests of r²SCAN on semiconductors and insulators without moments, the bulk modulus was typically 6% from the measured one (167 crystals), and the shear modulus 4%, mostly too high (57)."}, "notes": ["The remaining notes are on the crystal's structure and ground state.", "A crystal with this formula and space group has been made, but this one began from another, predicted structure, and needn't have the same arrangement of atoms.", "In our tests on thirteen oxides of pentavalent V, the gap in r²SCAN was from 13% narrower than the measured one to 30% wider, and more often wider."], "caution": "Some of these results are doubtful; see the notes after them.", "values": {"bulk_modulus_GPa": null, "shear_modulus_GPa": null, "young_modulus_GPa": null, "poisson_ratio": null, "elastically_stable": null, "elastic_constants_GPa": null, "density_g_per_cm3": 4.86}, "measured": ["Measured on InVO4 (phase not stated): density 4.61 g/cm³ (crystalline phase)."], "structure": {"cell": {"a": 12.863, "b": 3.71, "c": 6.873, "beta": 106.64}, "sites": [["In", "4i", 0.1948, 0, 0.2923], ["V", "4i", 0.0944, 0, 0.7224], ["O", "4i", 0.0439, 0, 0.3523], ["O", "4i", 0.1299, 0, -0.0266], ["O", "4i", 0.2397, 0, 0.6473], ["O", "4i", 0.3824, 0, 0.3101]], "relaxed_in": "r²SCAN", "starting_structure": "a guess, made by putting other elements into a known structure and scaling its cell"}, "ground_state": {"method": "r²SCAN", "program": "dft", "energy_above_hull_meV_per_atom": 112, "magnetic_order": "none"}, "notes_on_the_results": {"notes": ["A strain of about 1% moves atoms by up to 0.17 Å, and that cell ends about 11 meV per atom below the relaxed crystal. So the crystal is unstable, or only a small barrier keeps it from a lower structure, and there are no reliable elastic constants. Atoms of the site V move furthest, one of them roughly along b, under the strain ε₂ = +1%, ε₄ = −1.5% (x along a and y in the plane of a and b).", "A linear fit to the stresses all the same gives, in GPa, C₁₁ = 226, C₁₂ = 148, C₁₃ = 82.8, C₂₂ = 184, C₂₃ = 90.4, C₃₃ = 123, C₄₄ = 7.1, C₅₅ = 39.7, C₆₆ = 38.9, C₁₅ = 0.2, C₂₅ = 4.4, C₃₅ = 13.3, C₄₆ = 13.5 (atoms relaxed under strains of about 1%, x along a and y in the plane of a and b). Hill's mean of those gives a bulk modulus of 120 GPa and a shear modulus of 20.0 GPa. These numbers may be far off, and don't count as results.", "That fit includes the lower structure's stress, so its numbers aren't this crystal's.", "The remaining notes are on the crystal's structure and ground state.", "The crystal lies 112 meV per atom above another structure of this formula, a measured one (COD 2106117) in space group Cmcm."]}, "run_times": {"this_property": ["r²SCAN relaxation in a fixed cell for the elastic constants, 8 runs (12 atoms, 135 k-points): from 10 s (7 steps) to 33 s (9 steps) on 16 vCPUs (AMD EPYC), summing to 2.7 min."]}}